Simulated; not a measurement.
{"formula": "Rh5In6", "space_group": "Immm", "property": "electric field gradients and quadrupole couplings", "method": {"name": "r²SCAN", "program": "dft", "known_error": "In our tests on 74 crystals, 83 quadrupole couplings of various elements lay typically 10% from the measured ones, and within 25% four times in five, though small ones can be far off."}, "notes": ["The gradients are for atoms at rest. Vzz is the tensor's principal value of largest size. A coupling is the size of eQVzz/h, for the isotope's tabulated quadrupole moment Q (Stone, IAEA, INDC(NDS)-0833, 2021). A site's number counts its element's sites in the structure's order.", "Spin–orbit coupling is left out, which can move the gradients at and beside In. In our tests it moved some heavy elements' by next to nothing, and Bi's in Bi₂Se₃ by over half."], "caution": "Some of these results are doubtful; see the notes after them.", "structure": {"cell": {"a": 4.544, "b": 6.259, "c": 13.631}, "sites": [["Rh", "2a", 0, 0, 0], ["Rh", "4i", 0, 0, 0.3291], ["Rh", "4j", 0.5, 0, 0.1629], ["In", "4h", 0, 0.2389, 0.5], ["In", "8l", 0, 0.2558, 0.1633]], "relaxed_in": "r²SCAN", "starting_structure": "a calculated one from the Alexandria database"}, "values": {"sites": {"Rh1": {"Vzz_1e21_V_per_m2": 3.16, "asymmetry": 0.04}, "Rh2": {"Vzz_1e21_V_per_m2": null}, "Rh3": {"Vzz_1e21_V_per_m2": 1.0, "asymmetry": 0.65}, "In1": {"Vzz_1e21_V_per_m2": 9.55, "asymmetry": 0.93, "Vzz_axis": "along a", "isotope": "115In", "quadrupole_coupling_size_MHz": 178, "highest_NQR_line_MHz": 27.5}, "In2": {"Vzz_1e21_V_per_m2": 8.69, "asymmetry": 0.1, "Vzz_axis": "towards a neighbouring Rh", "isotope": "115In", "quadrupole_coupling_size_MHz": 162, "highest_NQR_line_MHz": 27.0}}}, "ground_state": {"method": "r²SCAN", "program": "dft", "energy_above_hull_meV_per_atom": 6, "magnetic_order": "none"}, "notes_on_the_results": {"notes": ["In 10²¹ V/m², Vzz comes out as +0.35 (asymmetry 0.67) at Rh2. That isn't given as a value, since it changes much with the k-points.", "By Löwdin's projections, In1's p orbital along the axis of Vzz holds 0.61 electrons, and the two across it 0.71 each on average; In2's p orbital along the axis of Vzz holds 0.62 electrons, and the two across it 0.72 each on average. These counts move charge from anions to cations, so they compare only between sites with like neighbours, and to about 0.03 electron. In our tests an imbalance of under 0.2 electron followed the gradient poorly.", "At Rh1 and Rh3, a coarser mesh of k-points may change the gradient by up to a quarter, or by 0.04 × 10²¹ V/m² where it is small.", "Where the asymmetry is near 1, Vzz's sign and axis say little.", "The remaining notes are on the crystal's structure and ground state.", "The crystal lies 6 meV per atom above another structure of this formula, one from our own calculations in space group P-3m1."]}, "run_times": {"this_property": ["r²SCAN single point with electric field gradients (11 atoms, 960 k-points): 14 s on 16 vCPUs (AMD EPYC).", "r²SCAN single point with electric field gradients (11 atoms, 480 k-points): 25 s on 4 vCPUs (AMD EPYC).", "r²SCAN single point (11 atoms, 480 k-points): 39 s on 4 vCPUs (AMD EPYC).", "Together these used 8.0 vCPU-minutes."]}}